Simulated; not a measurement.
{"formula": "C7H6N2O3", "space_group": "P2_1/c", "property": "spin–orbit splittings at the band edges", "method": {"name": "r²SCAN with spin–orbit coupling", "program": "dft", "known_error": "In our tests on 11 semiconductors with no atom heavier than tellurium, r²SCAN's split-off energies were typically 5% under the measured ones (in Carrier and Wei, arXiv:cond-mat/0403409), while its gaps are usually too narrow, and its spin splittings have had only one test against measurement (Sakano et al., arXiv:1205.3005)."}, "notes": ["The bands, and so the gap, were made self-consistent with spin–orbit coupling, with no atom moved.", "The crystal has an inversion, which with time reversal keeps every level twofold, so no band's spins are split.", "Coordinates of k are in the reciprocal axes of the conventional cell.", "The remaining notes are on the crystal's structure and ground state.", "In a crystal of molecules, the gap in r²SCAN+rVV10 was typically 35 to 45% narrower than by G₀W₀ in our tests."], "caution": "The crystal's structure or ground state is in some doubt; see the notes after the results.", "values": {"r²SCAN_gap_without_the_coupling_eV": 2.08, "r²SCAN_gap_with_the_coupling_eV": 2.08, "valence_top_at": "Γ", "conduction_bottom_at": "zone-boundary point k = (0.5, 0, −1)", "valence_spin_splitting_meV": 0, "valence_spin_splitting_coefficient_α_eV_Å": 0, "conduction_spin_splitting_meV": 0, "conduction_spin_splitting_coefficient_α_eV_Å": 0}, "structure": {"cell": {"a": 3.603, "b": 6.89, "c": 29.707, "beta": 110.22}, "sites": [["C", "4e", 0.0005, 0.068, 0.113], ["C", "4e", -0.0116, 0.5255, 0.6915], ["C", "4e", 0.1609, 0.2941, 0.3269], ["C", "4e", 0.1498, 0.1134, 0.9051], ["C", "4e", 0.0675, 0.1074, 0.1609], ["C", "4e", 0.2296, 0.2502, 0.3746], ["C", "4e", 0.2072, 0.1517, 0.9551], ["H", "4e", 0.0674, 0.1754, 0.0903], ["H", "4e", 0.2278, 0.1879, 0.304], ["H", "4e", 0.0472, 0.4897, 0.7287], ["H", "4e", 0.1321, 0.0355, 0.9753], ["H", "4e", 0.3473, 0.1093, 0.3884], ["H", "4e", 0.5324, 0.5506, 0.9671], ["O", "4e", 0.2588, 0.3387, 0.2208], ["O", "4e", 0.3575, 0.1009, 0.6543], ["O", "4e", 0.3579, 0.1817, 0.5229], ["N", "4e", 0.238, 0.2947, 0.18], ["N", "4e", 0.336, 0.1861, 0.4755]], "relaxed_in": "r²SCAN+rVV10", "starting_structure": "a measured one from the Crystallography Open Database"}, "ground_state": {"method": "r²SCAN+rVV10", "program": "dft", "energy_above_hull_meV_per_atom": 489, "magnetic_order": "none"}, "notes_on_the_results": {"notes": ["Without the coupling, neither edge is a threefold level that lies clear of the other bands, so no split-off energy is given.", "The remaining notes are on the crystal's structure and ground state.", "The crystal's relaxation moved far from the starting structure.", "Its volume ends 9% smaller than in the measured structure from which it began. The calculation leaves out thermal and zero-point expansion."]}, "run_times": {"this_property": ["r²SCAN single point, 2 runs (72 atoms): 11 s (20 k-points) and 30 s (56 k-points) on 16 vCPUs (Intel Xeon).", "r²SCAN single point with band energies, 2 runs (72 atoms, 20 k-points): 32 s (bands at 38 k-points) and 40 s (bands at 45 k-points) on 16 vCPUs (Intel Xeon).", "r²SCAN+SOC single point with band energies (72 atoms, 20 k-points, with a search for the band edges over many further k-points): 59 s on 16 vCPUs (Intel Xeon).", "Together these used 46 vCPU-minutes."]}}